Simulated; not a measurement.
{"formula": "AgIn3As2Se2", "space_group": "P-4m2", "property": "surface energy and work function", "of": {"face": "(1 0 1)", "terminations": ["As, with In at 0.50 Å and Se at 1.01 Å beneath it as cut", "In, with As at 0.50 Å and Ag at 1.01 Å beneath it as cut"]}, "method": {"name": "r²SCAN+rVV10 on a slab", "program": "dft", "known_error": "In our r²SCAN tests, work functions were 0.2 eV too low on average and up to 0.7 (37 faces of 16 crystals), and five elements' mean surface energies within 21% of measurement; compounds' are untested."}, "notes": ["The surface stress is rough: in our test on one face of a metal, it went from 0.8 to 1.9 N/m with the mesh and the thickness.", "The cut breaks 3.6 In–As (2.62 to 2.63 Å), 1.8 Ag–Se (2.63 Å) and 1.8 In–Se (2.62 Å) bonds per nm², for the two new faces together.", "The slab's two sides differ, so its energy and stress are their means, and any pair of numbers is in the order of the terminations.", "The slab is bare and stoichiometric. A learned potential (PET-OMat) chose its cut and starting positions, from which r²SCAN+rVV10 relaxed it, with its middle held. A reconstruction may have been missed, and no other thickness was tried.", "The remaining notes are on the crystal's structure and ground state.", "r²SCAN+rVV10 puts Cu's and Ag's filled d levels too high, so such a compound's gap is typically 0.6 to 1.1 eV too narrow, and can close."], "caution": "Some of these results are doubtful; see the notes after them.", "values": {"mean_surface_energy_J_per_m2": 0.71, "work_function_eV": [5.55, 4.28], "mean_tensile_surface_stress_averaged_over_directions_N_per_m": 0.3, "outer_atoms_move_out_from_slab_middle_A": [{"As": 0.28}, {"In": -0.7}]}, "structure": {"cell": {"a": 4.267, "c": 12.253}, "sites": [["Ag", "1a", 0, 0, 0], ["In", "1d", 0, 0, 0.5], ["In", "2f", 0.5, 0.5, 0.2507], ["As", "2g", 0, 0.5, 0.375], ["Se", "2g", 0, 0.5, 0.8741]], "relaxed_in": "r²SCAN+rVV10", "starting_structure": "a calculated one, made by putting other elements into a structure from the Materials Project or the Crystallography Open Database and relaxing it with the learned potential PET-OMat", "slab": {"atoms": 24, "thickness_A": 12.1, "surface_cell": {"a": 4.27, "b": 12.97, "gamma": 90.0}}}, "ground_state": {"method": "r²SCAN+rVV10", "program": "dft", "energy_above_hull_meV_per_atom": 11, "magnetic_order": "none"}, "notes_on_the_results": {"notes": ["Relaxing moves Ag atoms by up to 1.5 Å, so the values are of a face that has rearranged, and may no longer end as it was cut.", "Another cut of this face gives 0.76 J/m², as the mean of its two sides."]}, "run_times": {"this_property": ["The learned potential PET-OMat, first guess at the structure, which DFT may not use (8 atoms): 13 s on 4 vCPUs (AMD EPYC).", "The learned potential PET-OMat, screening and relaxations of candidate slabs, 3 runs (at most 112 atoms): from 39 s (1 face) to 2.2 min (14 faces) on 16 vCPUs, summing to 4.1 min.", "r²SCAN+rVV10 relaxation in a fixed cell (16 atoms, 36 k-points, cell with vacuum, 5 steps): 13 s on 16 vCPUs (AMD EPYC).", "r²SCAN+rVV10 single point (16 atoms, 81 k-points, cell with vacuum): 20 s on 16 vCPUs (Intel Xeon).", "r²SCAN+rVV10 single point (16 atoms, 486 k-points): 91 s on 4 vCPUs (Intel Xeon 6975P-C).", "r²SCAN+rVV10 single point with band energies (16 atoms, 81 k-points, bands at 10 k-points, cell with vacuum): 96 s on 4 vCPUs (Intel Xeon Platinum 8124M).", "r²SCAN+rVV10 relaxation in a fixed cell (24 atoms, 27 k-points, cell with vacuum, 5 steps): 6 s on one H100 GPU.", "r²SCAN+rVV10 relaxation in a fixed cell, 2 runs (24 atoms, 27 k-points, cell with vacuum): 68 s (8 steps) and 1.9 min (12 steps) on 16 vCPUs (AMD EPYC).", "r²SCAN+rVV10 single point, 5 runs: from 20 s (8 atoms, 1,040 k-points) to 59 s (24 atoms, 65 k-points, cell with vacuum) on 16 vCPUs (AMD EPYC), summing to 3.7 min.", "Together these used 3.3 vCPU-hours and 6 s of an H100.", "These runs were for 4 cuts of its faces together."]}}